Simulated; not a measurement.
{"series": "A free film of a compound in the phase polar orthorhombic (Pca2₁) with (100) faces, 6 layers of cations thick, in a 1×2 cell, at its crystal's own lattice, bare, doped with 1 × (2 Lu for the host's cation and 1 O vacancy) in the cell", "what_changes": "the compound", "about": "These values are gathered from the members' own records, and the series may have further members that aren't given here. A pair of members is compared in the methods that have both. The methods disagree on it if two put it in opposite orders, each by more than any stated margin, and it's otherwise too close to tell if one is within that margin. Signs are counted likewise. A percentage is null where the mean size is within the margin. Agreement between methods doesn't show that they're right.", "quantities": [{"quantity": "the segregation energy from the middle to the top layer, in eV for each atom of the first-named dopant", "methods_and_checks": ["Single points, in VASP unless another code is named, on r²SCAN+rVV10 structures that the learned potential PET-MAD searched, at 0 K with static nuclei. One-shot HSE06 is HSE06's energy and levels on r²SCAN+rVV10's orbitals, without self-consistency. Each member is in the lowest form that was found to keep its phase and its dopants' depth, and their sites in those needn't be alike. r²SCAN+rVV10's segregation energies, against 4 estimated from annealed surfaces (Y in ZrO2 and Al2O3, Ca in MgO and Mg in Al2O3): 143% off on average (our mark is 50%), and 3 are too large in size; 4 of 4 have the right sign. This missed our marks. Their trends across dopants, and the solution energies, are unchecked. A search with twice the effort, from another seed, found a lower form, by over 0.05 eV a cell, in 3 of 35 of the dopants' depths that keep their phase. The largest gain was 1.05 eV a cell, or 70% of their mean solution energy."], "members": [{"member": "HfO2", "note": "Its record lists doubts. With the dopants in the middle, the bonds of a face's layer change by 0.35 Å, though the film passes our mark, so the values that count from it include that rearrangement.", "r²SCAN+rVV10": -0.465, "r²SCAN": -0.405, "PBEsol": -0.4, "LDA": -0.496, "one-shot HSE06": -0.378}, {"member": "ZrO2", "note": "Its record lists doubts. With the dopants in the middle, the bonds of a face's layer change by 0.34 Å, though the film passes our mark, so the values that count from it include that rearrangement.", "r²SCAN+rVV10": -0.278, "r²SCAN": -0.236, "PBEsol": -0.258, "LDA": -0.354, "one-shot HSE06": -0.254}, {"member": "Hf0.5Zr0.5O2", "note": "Its record lists doubts. With the dopants in the middle, the bonds of a face's layer change by 0.35 Å, though the film passes our mark, so the values that count from it include that rearrangement.", "r²SCAN+rVV10": -0.338, "r²SCAN": -0.281, "PBEsol": -0.3, "LDA": -0.383, "one-shot HSE06": -0.274}], "agreement": {"margin": 0.03, "all methods": {"on_each_member's_sign": {"agree": 3, "disagree": 0}, "on_each_pair's_order": {"agree": 2, "disagree": 0, "too_close_to_tell": 1}}, "r²SCAN against r²SCAN+rVV10": {"on_each_member's_sign": {"agree": 3, "disagree": 0}, "on_each_pair's_order": {"agree": 3, "disagree": 0}, "mean_difference": 0.053, "mean_absolute_difference_as_percent_of_the_mean_size": 14.7, "mean_absolute_difference_in_changes_between_members_as_percent_of_their_mean_size": 9.6}, "PBEsol against r²SCAN+rVV10": {"on_each_member's_sign": {"agree": 3, "disagree": 0}, "on_each_pair's_order": {"agree": 3, "disagree": 0}, "mean_difference": 0.041, "mean_absolute_difference_as_percent_of_the_mean_size": 11.4, "mean_absolute_difference_in_changes_between_members_as_percent_of_their_mean_size": 24.1}, "LDA against r²SCAN+rVV10": {"on_each_member's_sign": {"agree": 3, "disagree": 0}, "on_each_pair's_order": {"agree": 2, "disagree": 0, "too_close_to_tell": 1}, "mean_difference": -0.0507, "mean_absolute_difference_as_percent_of_the_mean_size": 14.1, "mean_absolute_difference_in_changes_between_members_as_percent_of_their_mean_size": 24.1}, "one-shot HSE06 against r²SCAN+rVV10": {"on_each_member's_sign": {"agree": 3, "disagree": 0}, "on_each_pair's_order": {"agree": 2, "disagree": 0, "too_close_to_tell": 1}, "mean_difference": 0.0583, "mean_absolute_difference_as_percent_of_the_mean_size": 16.2, "mean_absolute_difference_in_changes_between_members_as_percent_of_their_mean_size": 33.7}}}, {"quantity": "the segregation energy from the middle to the second layer, in eV for each atom of the first-named dopant", "methods_and_checks": ["Single points, in VASP unless another code is named, on r²SCAN+rVV10 structures that the learned potential PET-MAD searched, at 0 K with static nuclei. One-shot HSE06 is HSE06's energy and levels on r²SCAN+rVV10's orbitals, without self-consistency. Each member is in the lowest form that was found to keep its phase and its dopants' depth, and their sites in those needn't be alike. r²SCAN+rVV10's segregation energies, against 4 estimated from annealed surfaces (Y in ZrO2 and Al2O3, Ca in MgO and Mg in Al2O3): 143% off on average (our mark is 50%), and 3 are too large in size; 4 of 4 have the right sign. This missed our marks. Their trends across dopants, and the solution energies, are unchecked. A search with twice the effort, from another seed, found a lower form, by over 0.05 eV a cell, in 3 of 35 of the dopants' depths that keep their phase. The largest gain was 1.05 eV a cell, or 70% of their mean solution energy."], "members": [{"member": "HfO2", "note": "Its record lists doubts. With the dopants in the middle, the bonds of a face's layer change by 0.35 Å, though the film passes our mark, so the values that count from it include that rearrangement.", "r²SCAN+rVV10": -0.408, "r²SCAN": -0.422, "PBEsol": -0.446, "LDA": -0.411, "one-shot HSE06": -0.477}, {"member": "ZrO2", "note": "Its record lists doubts. With the dopants in the middle, the bonds of a face's layer change by 0.34 Å, though the film passes our mark, so the values that count from it include that rearrangement.", "r²SCAN+rVV10": -0.212, "r²SCAN": -0.228, "PBEsol": -0.302, "LDA": -0.263, "one-shot HSE06": -0.32}, {"member": "Hf0.5Zr0.5O2", "note": "Its record lists doubts. With the dopants in the middle, the bonds of a face's layer change by 0.35 Å, though the film passes our mark, so the values that count from it include that rearrangement.", "r²SCAN+rVV10": -0.202, "r²SCAN": -0.214, "PBEsol": -0.285, "LDA": -0.237, "one-shot HSE06": -0.295}], "agreement": {"margin": 0.03, "all methods": {"on_each_member's_sign": {"agree": 3, "disagree": 0}, "on_each_pair's_order": {"agree": 2, "disagree": 0, "too_close_to_tell": 1}}, "r²SCAN against r²SCAN+rVV10": {"on_each_member's_sign": {"agree": 3, "disagree": 0}, "on_each_pair's_order": {"agree": 2, "disagree": 0, "too_close_to_tell": 1}, "mean_difference": -0.014, "mean_absolute_difference_as_percent_of_the_mean_size": 5.1, "mean_absolute_difference_in_changes_between_members_as_percent_of_their_mean_size": 1.9}, "PBEsol against r²SCAN+rVV10": {"on_each_member's_sign": {"agree": 3, "disagree": 0}, "on_each_pair's_order": {"agree": 2, "disagree": 0, "too_close_to_tell": 1}, "mean_difference": -0.0703, "mean_absolute_difference_as_percent_of_the_mean_size": 25.7, "mean_absolute_difference_in_changes_between_members_as_percent_of_their_mean_size": 25.2}, "LDA against r²SCAN+rVV10": {"on_each_member's_sign": {"agree": 3, "disagree": 0}, "on_each_pair's_order": {"agree": 2, "disagree": 0, "too_close_to_tell": 1}, "mean_difference": -0.0297, "mean_absolute_difference_as_percent_of_the_mean_size": 10.8, "mean_absolute_difference_in_changes_between_members_as_percent_of_their_mean_size": 23.3}, "one-shot HSE06 against r²SCAN+rVV10": {"on_each_member's_sign": {"agree": 3, "disagree": 0}, "on_each_pair's_order": {"agree": 2, "disagree": 0, "too_close_to_tell": 1}, "mean_difference": -0.09, "mean_absolute_difference_as_percent_of_the_mean_size": 32.8, "mean_absolute_difference_in_changes_between_members_as_percent_of_their_mean_size": 18.9}}}, {"quantity": "the segregation energy from the second to the top layer, in eV for each atom of the first-named dopant", "methods_and_checks": ["Single points, in VASP unless another code is named, on r²SCAN+rVV10 structures that the learned potential PET-MAD searched, at 0 K with static nuclei. One-shot HSE06 is HSE06's energy and levels on r²SCAN+rVV10's orbitals, without self-consistency. Each member is in the lowest form that was found to keep its phase and its dopants' depth, and their sites in those needn't be alike. r²SCAN+rVV10's segregation energies, against 4 estimated from annealed surfaces (Y in ZrO2 and Al2O3, Ca in MgO and Mg in Al2O3): 143% off on average (our mark is 50%), and 3 are too large in size; 4 of 4 have the right sign. This missed our marks. Their trends across dopants, and the solution energies, are unchecked. A search with twice the effort, from another seed, found a lower form, by over 0.05 eV a cell, in 3 of 35 of the dopants' depths that keep their phase. The largest gain was 1.05 eV a cell, or 70% of their mean solution energy."], "members": [{"member": "HfO2", "note": "Its record lists doubts. With the dopants in the middle, the bonds of a face's layer change by 0.35 Å, though the film passes our mark, so the values that count from it include that rearrangement.", "r²SCAN+rVV10": -0.057, "r²SCAN": 0.017, "PBEsol": 0.045, "LDA": -0.085, "one-shot HSE06": 0.099}, {"member": "ZrO2", "note": "Its record lists doubts. With the dopants in the middle, the bonds of a face's layer change by 0.34 Å, though the film passes our mark, so the values that count from it include that rearrangement.", "r²SCAN+rVV10": -0.066, "r²SCAN": -0.007, "PBEsol": 0.044, "LDA": -0.091, "one-shot HSE06": 0.067}, {"member": "Hf0.5Zr0.5O2", "note": "Its record lists doubts. With the dopants in the middle, the bonds of a face's layer change by 0.35 Å, though the film passes our mark, so the values that count from it include that rearrangement.", "r²SCAN+rVV10": -0.136, "r²SCAN": -0.067, "PBEsol": -0.016, "LDA": -0.146, "one-shot HSE06": 0.02}], "agreement": {"margin": 0.03, "all methods": {"on_each_member's_sign": {"agree": 0, "disagree": 2, "too_close_to_tell": 1}, "on_each_pair's_order": {"agree": 2, "disagree": 0, "too_close_to_tell": 1}}, "r²SCAN against r²SCAN+rVV10": {"on_each_member's_sign": {"agree": 1, "disagree": 0, "too_close_to_tell": 2}, "on_each_pair's_order": {"agree": 2, "disagree": 0, "too_close_to_tell": 1}, "mean_difference": 0.0673, "mean_absolute_difference_as_percent_of_the_mean_size": 78.0, "mean_absolute_difference_in_changes_between_members_as_percent_of_their_mean_size": 19.0}, "PBEsol against r²SCAN+rVV10": {"on_each_member's_sign": {"agree": 0, "disagree": 2, "too_close_to_tell": 1}, "on_each_pair's_order": {"agree": 2, "disagree": 0, "too_close_to_tell": 1}, "mean_difference": 0.111, "mean_absolute_difference_as_percent_of_the_mean_size": 128.2, "mean_absolute_difference_in_changes_between_members_as_percent_of_their_mean_size": 22.8}, "LDA against r²SCAN+rVV10": {"on_each_member's_sign": {"agree": 3, "disagree": 0}, "on_each_pair's_order": {"agree": 2, "disagree": 0, "too_close_to_tell": 1}, "mean_difference": -0.021, "mean_absolute_difference_as_percent_of_the_mean_size": 24.3, "mean_absolute_difference_in_changes_between_members_as_percent_of_their_mean_size": 22.8}, "one-shot HSE06 against r²SCAN+rVV10": {"on_each_member's_sign": {"agree": 0, "disagree": 2, "too_close_to_tell": 1}, "on_each_pair's_order": {"agree": 2, "disagree": 0, "too_close_to_tell": 1}, "mean_difference": 0.148, "mean_absolute_difference_as_percent_of_the_mean_size": 171.8, "mean_absolute_difference_in_changes_between_members_as_percent_of_their_mean_size": 29.1}}}, {"quantity": "the solution energy in the middle, against the dopants' and the host's own compounds, in eV for each atom of the first-named dopant", "methods_and_checks": ["Single points, in VASP unless another code is named, on r²SCAN+rVV10 structures that the learned potential PET-MAD searched, at 0 K with static nuclei. One-shot HSE06 is HSE06's energy and levels on r²SCAN+rVV10's orbitals, without self-consistency. Each member is in the lowest form that was found to keep its phase and its dopants' depth, and their sites in those needn't be alike. r²SCAN+rVV10's segregation energies, against 4 estimated from annealed surfaces (Y in ZrO2 and Al2O3, Ca in MgO and Mg in Al2O3): 143% off on average (our mark is 50%), and 3 are too large in size; 4 of 4 have the right sign. This missed our marks. Their trends across dopants, and the solution energies, are unchecked. A search with twice the effort, from another seed, found a lower form, by over 0.05 eV a cell, in 3 of 35 of the dopants' depths that keep their phase. The largest gain was 1.05 eV a cell, or 70% of their mean solution energy."], "members": [{"member": "HfO2", "note": "Its record lists doubts. With the dopants in the middle, the bonds of a face's layer change by 0.35 Å, though the film passes our mark, so the values that count from it include that rearrangement.", "r²SCAN+rVV10": 0.645, "r²SCAN": 0.634, "PBEsol": 0.55, "LDA": 0.501, "one-shot HSE06": 0.607}, {"member": "ZrO2", "note": "Its record lists doubts. With the dopants in the middle, the bonds of a face's layer change by 0.34 Å, though the film passes our mark, so the values that count from it include that rearrangement.", "r²SCAN+rVV10": 0.581, "r²SCAN": 0.573, "PBEsol": 0.473, "LDA": 0.434, "one-shot HSE06": 0.538}, {"member": "Hf0.5Zr0.5O2", "note": "Its record lists doubts. With the dopants in the middle, the bonds of a face's layer change by 0.35 Å, though the film passes our mark, so the values that count from it include that rearrangement.", "r²SCAN+rVV10": 0.539, "r²SCAN": 0.53, "PBEsol": 0.448, "LDA": 0.403, "one-shot HSE06": 0.506}], "agreement": {"margin": 0.03, "all methods": {"on_each_member's_sign": {"agree": 3, "disagree": 0}, "on_each_pair's_order": {"agree": 2, "disagree": 0, "too_close_to_tell": 1}}, "r²SCAN against r²SCAN+rVV10": {"on_each_member's_sign": {"agree": 3, "disagree": 0}, "on_each_pair's_order": {"agree": 3, "disagree": 0}, "mean_difference": -0.00933, "mean_absolute_difference_as_percent_of_the_mean_size": 1.6, "mean_absolute_difference_in_changes_between_members_as_percent_of_their_mean_size": 2.8}, "PBEsol against r²SCAN+rVV10": {"on_each_member's_sign": {"agree": 3, "disagree": 0}, "on_each_pair's_order": {"agree": 2, "disagree": 0, "too_close_to_tell": 1}, "mean_difference": -0.098, "mean_absolute_difference_as_percent_of_the_mean_size": 16.7, "mean_absolute_difference_in_changes_between_members_as_percent_of_their_mean_size": 16.0}, "LDA against r²SCAN+rVV10": {"on_each_member's_sign": {"agree": 3, "disagree": 0}, "on_each_pair's_order": {"agree": 3, "disagree": 0}, "mean_difference": -0.142, "mean_absolute_difference_as_percent_of_the_mean_size": 24.2, "mean_absolute_difference_in_changes_between_members_as_percent_of_their_mean_size": 10.4}, "one-shot HSE06 against r²SCAN+rVV10": {"on_each_member's_sign": {"agree": 3, "disagree": 0}, "on_each_pair's_order": {"agree": 3, "disagree": 0}, "mean_difference": -0.038, "mean_absolute_difference_as_percent_of_the_mean_size": 6.5, "mean_absolute_difference_in_changes_between_members_as_percent_of_their_mean_size": 9.4}}}, {"quantity": "the solution energy in the top layer, against the dopants' and the host's own compounds, in eV for each atom of the first-named dopant", "methods_and_checks": ["Single points, in VASP unless another code is named, on r²SCAN+rVV10 structures that the learned potential PET-MAD searched, at 0 K with static nuclei. One-shot HSE06 is HSE06's energy and levels on r²SCAN+rVV10's orbitals, without self-consistency. Each member is in the lowest form that was found to keep its phase and its dopants' depth, and their sites in those needn't be alike. r²SCAN+rVV10's segregation energies, against 4 estimated from annealed surfaces (Y in ZrO2 and Al2O3, Ca in MgO and Mg in Al2O3): 143% off on average (our mark is 50%), and 3 are too large in size; 4 of 4 have the right sign. This missed our marks. Their trends across dopants, and the solution energies, are unchecked. A search with twice the effort, from another seed, found a lower form, by over 0.05 eV a cell, in 3 of 35 of the dopants' depths that keep their phase. The largest gain was 1.05 eV a cell, or 70% of their mean solution energy."], "members": [{"member": "HfO2", "note": "Its record lists doubts. With the dopants in the middle, the bonds of a face's layer change by 0.35 Å, though the film passes our mark, so the values that count from it include that rearrangement.", "r²SCAN+rVV10": 0.179, "r²SCAN": 0.229, "PBEsol": 0.149, "LDA": 0.005, "one-shot HSE06": 0.229}, {"member": "ZrO2", "note": "Its record lists doubts. With the dopants in the middle, the bonds of a face's layer change by 0.34 Å, though the film passes our mark, so the values that count from it include that rearrangement.", "r²SCAN+rVV10": 0.302, "r²SCAN": 0.337, "PBEsol": 0.215, "LDA": 0.08, "one-shot HSE06": 0.285}, {"member": "Hf0.5Zr0.5O2", "note": "Its record lists doubts. With the dopants in the middle, the bonds of a face's layer change by 0.35 Å, though the film passes our mark, so the values that count from it include that rearrangement.", "r²SCAN+rVV10": 0.201, "r²SCAN": 0.248, "PBEsol": 0.148, "LDA": 0.02, "one-shot HSE06": 0.232}], "agreement": {"margin": 0.03, "all methods": {"on_each_member's_sign": {"agree": 1, "disagree": 0, "too_close_to_tell": 2}, "on_each_pair's_order": {"agree": 2, "disagree": 0, "too_close_to_tell": 1}}, "r²SCAN against r²SCAN+rVV10": {"on_each_member's_sign": {"agree": 3, "disagree": 0}, "on_each_pair's_order": {"agree": 2, "disagree": 0, "too_close_to_tell": 1}, "mean_difference": 0.044, "mean_absolute_difference_as_percent_of_the_mean_size": 19.4, "mean_absolute_difference_in_changes_between_members_as_percent_of_their_mean_size": 12.2}, "PBEsol against r²SCAN+rVV10": {"on_each_member's_sign": {"agree": 3, "disagree": 0}, "on_each_pair's_order": {"agree": 2, "disagree": 0, "too_close_to_tell": 1}, "mean_difference": -0.0567, "mean_absolute_difference_as_percent_of_the_mean_size": 24.9, "mean_absolute_difference_in_changes_between_members_as_percent_of_their_mean_size": 46.3}, "LDA against r²SCAN+rVV10": {"on_each_member's_sign": {"agree": 1, "disagree": 0, "too_close_to_tell": 2}, "on_each_pair's_order": {"agree": 2, "disagree": 0, "too_close_to_tell": 1}, "mean_difference": -0.192, "mean_absolute_difference_as_percent_of_the_mean_size": 84.6, "mean_absolute_difference_in_changes_between_members_as_percent_of_their_mean_size": 39.0}, "one-shot HSE06 against r²SCAN+rVV10": {"on_each_member's_sign": {"agree": 3, "disagree": 0}, "on_each_pair's_order": {"agree": 2, "disagree": 0, "too_close_to_tell": 1}, "mean_difference": 0.0213, "mean_absolute_difference_as_percent_of_the_mean_size": 14.4, "mean_absolute_difference_in_changes_between_members_as_percent_of_their_mean_size": 54.5}}}, {"quantity": "the change in the top's vacuum level over the bottom's, with the dopants in the top layer, in eV", "methods_and_checks": ["Single points, in VASP unless another code is named, on r²SCAN+rVV10 structures that the learned potential PET-MAD searched, at 0 K with static nuclei. One-shot HSE06 is HSE06's energy and levels on r²SCAN+rVV10's orbitals, without self-consistency. Each member is in the lowest form that was found to keep its phase and its dopants' depth, and their sites in those needn't be alike. It hasn't been checked against measurements. A search with twice the effort, from another seed, found a lower form, by over 0.05 eV a cell, in 3 of 35 of the dopants' depths that keep their phase. The largest gain was 1.05 eV a cell, or 70% of their mean solution energy. A doped film often has several nearly tied forms, and which is lowest can change the vacuum's step by 1 eV, or as much as its whole size."], "members": [{"member": "HfO2", "note": "Its record lists doubts. With the dopants in the middle, the bonds of a face's layer change by 0.35 Å, though the film passes our mark, so the values that count from it include that rearrangement.", "r²SCAN+rVV10": -0.71, "r²SCAN": -0.71, "PBEsol": -0.69, "LDA": -0.68}, {"member": "ZrO2", "note": "Its record lists doubts. With the dopants in the middle, the bonds of a face's layer change by 0.34 Å, though the film passes our mark, so the values that count from it include that rearrangement.", "r²SCAN+rVV10": -0.55, "r²SCAN": -0.55, "PBEsol": -0.53, "LDA": -0.52}, {"member": "Hf0.5Zr0.5O2", "note": "Its record lists doubts. With the dopants in the middle, the bonds of a face's layer change by 0.35 Å, though the film passes our mark, so the values that count from it include that rearrangement.", "r²SCAN+rVV10": -0.68, "r²SCAN": -0.68, "PBEsol": -0.65, "LDA": -0.64}], "agreement": {"margin": 0.05, "all methods": {"on_each_member's_sign": {"agree": 3, "disagree": 0}, "on_each_pair's_order": {"agree": 2, "disagree": 0, "too_close_to_tell": 1}}, "r²SCAN against r²SCAN+rVV10": {"on_each_member's_sign": {"agree": 3, "disagree": 0}, "on_each_pair's_order": {"agree": 2, "disagree": 0, "too_close_to_tell": 1}, "mean_difference": 0.0, "mean_absolute_difference_as_percent_of_the_mean_size": 0.0, "mean_absolute_difference_in_changes_between_members_as_percent_of_their_mean_size": 0.0}, "PBEsol against r²SCAN+rVV10": {"on_each_member's_sign": {"agree": 3, "disagree": 0}, "on_each_pair's_order": {"agree": 2, "disagree": 0, "too_close_to_tell": 1}, "mean_difference": 0.0233, "mean_absolute_difference_as_percent_of_the_mean_size": 3.6, "mean_absolute_difference_in_changes_between_members_as_percent_of_their_mean_size": 6.3}, "LDA against r²SCAN+rVV10": {"on_each_member's_sign": {"agree": 3, "disagree": 0}, "on_each_pair's_order": {"agree": 2, "disagree": 0, "too_close_to_tell": 1}, "mean_difference": 0.0333, "mean_absolute_difference_as_percent_of_the_mean_size": 5.2, "mean_absolute_difference_in_changes_between_members_as_percent_of_their_mean_size": 6.3}}}]}